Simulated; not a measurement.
{"series": "Core levels after adsorption of the compounds MCp3 on bare Cu(111)", "what_changes": "the central atom M", "about": "These values are gathered from the members' own records, and the series may have further members that aren't given here. A pair of members is compared in the methods that have both. The methods disagree on it if two put it in opposite orders, each by more than any stated margin, and it's otherwise too close to tell if one is within that margin. Signs are counted likewise. A percentage is null where the mean size is within the margin. Agreement between methods doesn't show that they're right.", "quantities": [{"quantity": "shift of the named atom's line from the free molecule's, in eV", "methods_and_checks": ["Plane-wave PAW DFT in VASP 6.6.1, as the difference of total energies with and without a core hole, corrected on a surface for the hole's periodic images. Each functional takes the same structure, which r²SCAN+rVV10 in our DFT code relaxed, mostly from a learned potential's proposal. Each element's binding energies are tied to one measured line, so the functionals' agreement on their size shows little, and it's their changes between members that test them. The runs have a frozen core, and on our test molecules r²SCAN's 2p shifts of Al, Si, P and S were on average 6 to 7% larger than all-electron PySCF's, by up to 0.6 eV, and some metals' were off by as large a share or more. A small shift whose initial- and final-state parts nearly cancel can be off by a larger one. A member with unlike atoms of an element gives the sort that its note names. Unless the quantity names an element, that atom can be of another element from one member to the next, as the one that binds comes first. Outside metals each face has its own zero, its vacuum level, so a change of binding energy between faces includes that of their potentials, and spectra wouldn't show it as it stands. Members can differ in their site and coverage, and their own records have the known errors."], "members": [{"member": "ScCp3", "note": "2p3/2 of Sc in ScCp3, bonded to H and 11 C, and to Cu of the surface; counted from free ScCp3's Sc bonded to 15 C; its own record has a doubt; its sort is unchecked against measurements", "r²SCAN": -1.36, "RPBE": -1.52, "PBEsol": -1.34}, {"member": "LaCp3", "note": "1s of C in LaCp3, bonded to H, 2 C and La; counted from free LaCp3's C bonded to H, 2 C and La; its sort is unchecked against measurements", "r²SCAN": -1.29, "RPBE": -1.43, "PBEsol": -1.3}], "agreement": {"margin": 0.1, "all methods": {"on_each_member's_sign": {"agree": 2, "disagree": 0}, "on_each_pair's_order": {"agree": 0, "disagree": 0, "too_close_to_tell": 1}}, "RPBE against r²SCAN": {"on_each_member's_sign": {"agree": 2, "disagree": 0}, "on_each_pair's_order": {"agree": 0, "disagree": 0, "too_close_to_tell": 1}, "mean_difference": -0.15, "mean_absolute_difference_as_percent_of_the_mean_size": 11.3, "mean_absolute_difference_in_changes_between_members_as_percent_of_their_mean_size": null}, "PBEsol against r²SCAN": {"on_each_member's_sign": {"agree": 2, "disagree": 0}, "on_each_pair's_order": {"agree": 0, "disagree": 0, "too_close_to_tell": 1}, "mean_difference": 0.005, "mean_absolute_difference_as_percent_of_the_mean_size": 1.1, "mean_absolute_difference_in_changes_between_members_as_percent_of_their_mean_size": null}}}, {"quantity": "C 1s binding energy from the Fermi level, in eV", "methods_and_checks": ["Plane-wave PAW DFT in VASP 6.6.1, as the difference of total energies with and without a core hole, corrected on a surface for the hole's periodic images. Each functional takes the same structure, which r²SCAN+rVV10 in our DFT code relaxed, mostly from a learned potential's proposal. Each element's binding energies are tied to one measured line, so the functionals' agreement on their size shows little, and it's their changes between members that test them. The runs have a frozen core, and on our test molecules r²SCAN's 2p shifts of Al, Si, P and S were on average 6 to 7% larger than all-electron PySCF's, by up to 0.6 eV, and some metals' were off by as large a share or more. A small shift whose initial- and final-state parts nearly cancel can be off by a larger one. A member with unlike atoms of an element gives the sort that its note names. Unless the quantity names an element, that atom can be of another element from one member to the next, as the one that binds comes first. Outside metals each face has its own zero, its vacuum level, so a change of binding energy between faces includes that of their potentials, and spectra wouldn't show it as it stands. Members can differ in their site and coverage, and their own records have the known errors."], "members": [{"member": "ScCp3", "note": "1s of C in ScCp3, bonded to H, 2 C and Sc, and to Cu of the surface; its own record has a doubt; its sort is unchecked against measurements", "r²SCAN": 284.15, "RPBE": 284.12, "PBEsol": 284.22}, {"member": "LaCp3", "note": "1s of C in LaCp3, bonded to H, 2 C and La; its sort is unchecked against measurements", "r²SCAN": 283.48, "RPBE": 283.5, "PBEsol": 283.52}], "agreement": {"margin": 0.1, "all methods": {"on_each_member's_sign": {"agree": 2, "disagree": 0}, "on_each_pair's_order": {"agree": 1, "disagree": 0}}, "RPBE against r²SCAN": {"on_each_member's_sign": {"agree": 2, "disagree": 0}, "on_each_pair's_order": {"agree": 1, "disagree": 0}, "mean_difference": -0.005, "mean_absolute_difference_as_percent_of_the_mean_size": 0.0, "mean_absolute_difference_in_changes_between_members_as_percent_of_their_mean_size": 7.5}, "PBEsol against r²SCAN": {"on_each_member's_sign": {"agree": 2, "disagree": 0}, "on_each_pair's_order": {"agree": 1, "disagree": 0}, "mean_difference": 0.055, "mean_absolute_difference_as_percent_of_the_mean_size": 0.0, "mean_absolute_difference_in_changes_between_members_as_percent_of_their_mean_size": 4.5}}}, {"quantity": "shift from the substrate's own line, of a surface atom that the species has changed, in eV", "methods_and_checks": ["Plane-wave PAW DFT in VASP 6.6.1, as the difference of total energies with and without a core hole, corrected on a surface for the hole's periodic images. Each functional takes the same structure, which r²SCAN+rVV10 in our DFT code relaxed, mostly from a learned potential's proposal. Each element's binding energies are tied to one measured line, so the functionals' agreement on their size shows little, and it's their changes between members that test them. The runs have a frozen core, and on our test molecules r²SCAN's 2p shifts of Al, Si, P and S were on average 6 to 7% larger than all-electron PySCF's, by up to 0.6 eV, and some metals' were off by as large a share or more. A small shift whose initial- and final-state parts nearly cancel can be off by a larger one. A member with unlike atoms of an element gives the sort that its note names. Unless the quantity names an element, that atom can be of another element from one member to the next, as the one that binds comes first. Outside metals each face has its own zero, its vacuum level, so a change of binding energy between faces includes that of their potentials, and spectra wouldn't show it as it stands. Members can differ in their site and coverage, and their own records have the known errors."], "members": [{"member": "ScCp3", "note": "2p3/2 of surface Cu bonded to 9 Cu, and to C of the species; its own record has a doubt; its sort is unchecked against measurements", "r²SCAN": -0.1, "RPBE": -0.11, "PBEsol": -0.11}, {"member": "LaCp3", "note": "2p3/2 of surface Cu bonded to 9 Cu, and to La of the species; its sort is unchecked against measurements", "r²SCAN": -0.09, "RPBE": -0.09, "PBEsol": -0.11}], "agreement": {"margin": 0.1, "all methods": {"on_each_member's_sign": {"agree": 0, "disagree": 0, "too_close_to_tell": 2}, "on_each_pair's_order": {"agree": 0, "disagree": 0, "too_close_to_tell": 1}}, "RPBE against r²SCAN": {"on_each_member's_sign": {"agree": 0, "disagree": 0, "too_close_to_tell": 2}, "on_each_pair's_order": {"agree": 0, "disagree": 0, "too_close_to_tell": 1}, "mean_difference": -0.005, "mean_absolute_difference_as_percent_of_the_mean_size": null, "mean_absolute_difference_in_changes_between_members_as_percent_of_their_mean_size": null}, "PBEsol against r²SCAN": {"on_each_member's_sign": {"agree": 0, "disagree": 0, "too_close_to_tell": 2}, "on_each_pair's_order": {"agree": 0, "disagree": 0, "too_close_to_tell": 1}, "mean_difference": -0.015, "mean_absolute_difference_as_percent_of_the_mean_size": null, "mean_absolute_difference_in_changes_between_members_as_percent_of_their_mean_size": null}}}]}